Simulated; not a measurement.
{"formula": "HfSiO4", "space_group": "I4_1/amd", "property": "infrared spectrum", "method": {"name": "r²SCAN, from the harmonic vibrations at Γ and the Born charges", "program": "dft", "known_error": "In our tests of r²SCAN on 200 measured infrared and Raman lines of 41 crystals, half of the frequencies were within 1.6% and nine in ten within 7%, soft ones worst, but no intensity was compared with a measurement."}, "notes": ["By symmetry, the optical modes are 2A1g + 4B1g + B2g + 5Eg, seen in Raman spectra alone; 3A2u + 4Eu, seen in infrared spectra alone; and A1u + A2g + B1u + 2B2u, seen in neither.", "The lines are at their harmonic, transverse frequencies. Stability away from Γ wasn't calculated. Only some are described one by one, mostly the strongest. Intensities are areas, averaged over directions and for a mole of the formula as it's written. A relative one has the largest as 100, and is null where symmetry forbids the line. Brackets give the direction of the field that is absorbed. Only the main shares of the kinetic energy are given.", "The values leave out spin–orbit coupling.", "The remaining notes are on the crystal's structure and ground state.", "The gap in r²SCAN is typically 20 to 30% too narrow, by our tests."], "structure": {"origin_choice": 2, "cell": {"a": 6.582, "c": 5.971}, "sites": [["Hf", "4a", 0, 0.75, 0.125], ["Si", "4b", 0, 0.25, 0.375], ["O", "16h", 0, 0.0654, 0.1949]], "relaxed_in": "r²SCAN", "starting_structure": "a measured one from the Crystallography Open Database"}, "values": {"infrared_active_lines": 7, "strongest_line_cm-1": 878, "its_intensity_km_per_mol": 2409, "total_intensity_km_per_mol": 5632, "highest_polar_longitudinal_frequency_cm-1": 1110, "lines": [{"frequency_cm-1": 144, "symmetry": "B1u", "relative_intensity": null, "raman_active": false, "kinetic_energy": "O 100%", "motion": "turns SiO₄ groups"}, {"frequency_cm-1": 246, "symmetry": "Eu (⊥ c)", "relative_intensity": 39, "raman_active": false, "kinetic_energy": "O 55%, Hf 33%", "motion": "shifts SiO₄ groups"}, {"frequency_cm-1": 288, "symmetry": "A2u (∥ c)", "relative_intensity": 28, "raman_active": false, "kinetic_energy": "O 63%, Hf 31%", "motion": "shifts SiO₄ groups"}, {"frequency_cm-1": 380, "symmetry": "Eu (⊥ c)", "relative_intensity": 7, "raman_active": false, "kinetic_energy": "O 100%", "motion": "turns SiO₄ groups"}, {"frequency_cm-1": 429, "symmetry": "Eu (⊥ c)", "relative_intensity": 6, "raman_active": false, "kinetic_energy": "O 59%, Si 40%", "motion": "bends SiO₄ groups"}, {"frequency_cm-1": 599, "symmetry": "A2u (∥ c)", "relative_intensity": 12, "raman_active": false, "kinetic_energy": "O 54%, Si 43%", "motion": "bends SiO₄ groups"}, {"frequency_cm-1": 878, "symmetry": "Eu (⊥ c)", "relative_intensity": 100, "raman_active": false, "kinetic_energy": "O 63%, Si 37%", "motion": "stretches Si–O antisymmetrically"}, {"frequency_cm-1": 989, "symmetry": "A2u (∥ c)", "relative_intensity": 42, "raman_active": false, "kinetic_energy": "O 59%, Si 41%", "motion": "stretches Si–O antisymmetrically"}, {"frequency_cm-1": 1026, "symmetry": "B1g", "relative_intensity": null, "raman_active": true, "kinetic_energy": "O 66%, Si 34%", "motion": "stretches Si–O antisymmetrically"}], "all_absorbing_lines_cm-1": [246, 288, 380, 429, 599, 878, 989], "their_relative_intensities": [39, 28, 7, 6, 12, 100, 42]}, "measured": ["The measured highest Raman-active phonon that isn't an LO mode is 1022 cm⁻¹, at room temperature, by Raman spectroscopy, on a powder (Manoun et al., American Mineralogist, 2006).", "A measured frequency includes anharmonicity, which a harmonic one leaves out, and a mode that the measurement doesn't see can lie higher."], "ground_state": {"method": "r²SCAN", "program": "dft", "energy_above_hull_meV_per_atom": 0, "magnetic_order": "none"}, "notes_on_the_results": {"notes": ["The measured lines, matched by symmetry and order, are from Neumann et al. (PMC11007697).", "The Born charges, as means over directions and each element's atoms, are 5.07 for Hf, 3.55 for Si and −2.15 for O."]}, "run_times": {"this_property": ["r²SCAN DFPT Γ-point phonons, permittivity and Born charges with their ground state (12 atoms, 4×4×4 k-mesh): 2.5 min on 16 vCPUs (AMD EPYC)."]}}